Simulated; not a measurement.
{"formula": "BiMoO4", "space_group": "Cmcm", "property": "relaxed structure and formation energy", "method": {"name": "r²SCAN", "program": "dft", "known_error": "On oxides and halides in our tests, it missed measured formation enthalpies by 0.07 eV per atom and volumes by 1% on average. Its competing phases and elements may have used any of our builds. Put on one zero, their energies agreed within 0.13 meV per atom in nine of ten, but about one magnetic run in fifty ended in another state."}, "notes": ["A learned potential took the relaxation's first steps, and DFT finished it. No distortion of lower symmetry was looked for, except any that an order of spins or orbitals brings, so the crystal may be unstable against one.", "The values with spin–orbit coupling rest on a further run, with no atom moved. All the others leave it out. In our tests on four compounds of Pb, formation energies lay 0.12 eV per atom below measured enthalpies on average without the coupling, and 0.03 below with it.", "The hull is built from a list of measured and predicted phases of these elements, in the same method. Most of those were relaxed by a learned potential and then loosely by DFT, which in a few left the potential's cell as it was.", "In our tests the cohesive energies of 22 transition metals missed by 0.4 eV per atom on average, and a compound carries its elements' errors in proportion.", "Without spin–orbit coupling, which lowers free atoms of Tl, Pb, Bi and Po, the cohesive energy is too high.", "The states at the Fermi level are averaged over about 0.1 eV.", "A label such as O1 counts that element's sites, in the structure's order.", "The formation energy is relative to rhombohedral Bi, bcc Mo and O₂ molecules.", "Our list of phases has no other structure of this formula, so none was compared."], "values": {"formation_energy_eV_per_atom": -1.828, "energy_above_hull_meV_per_atom": 8, "cohesive_energy_eV_per_atom": 5.04, "band_gap_eV": 0.0, "states_at_fermi_level_per_eV_per_atom": 0.19, "unenhanced_sommerfeld_coefficient_mJ_per_K2_per_mol_of_atoms": 0.46, "density_g_per_cm3": 7.54, "volume_Å3_per_atom": 13.54, "magnetic_order": "none", "formation_energy_with_spin_orbit_eV_per_atom": -1.751, "band_gap_with_spin_orbit_eV": 0.0, "states_at_fermi_level_with_spin_orbit_per_eV_per_atom": 0.2, "dimensions_of_bonding": 3, "is_polar": false, "nearest_neighbours_Å": {"Mo–O": 1.87, "Bi–O": 2.24}, "neighbours": {"Bi": "6 O (2 at 2.24 and 4 at 2.43 Å)", "Mo": "6 O (2 at 1.87, 2 at 1.93 and 2 at 2.05 Å) [MoO₆ octahedron, angles 79 to 97°]", "O1": "2 Mo at 1.87 Å (180° apart)", "O2": "2 Mo at 1.93 Å (176° apart)", "O3": "1 Mo at 2.05 Å and 3 Bi (1 at 2.24 and 2 at 2.43 Å)"}, "shortest_distances_of_other_pairs_Å": {"Bi–Mo": 3.41, "Mo–Mo": 3.74, "Bi–Bi": 3.82}, "lowest_mixture_of_other_formulas": [{"formula": "Bi2MoO6", "space_group": "Pca2_1", "share_of_atoms": 0.75, "formation_energy_eV_per_atom": -1.745, "structure_is_from": "the Materials Project"}, {"formula": "MoO2", "space_group": "P2_1/c", "share_of_atoms": 0.25, "formation_energy_eV_per_atom": -2.11, "structure_is_from": "the Materials Project"}], "energy_above_that_mixture_meV_per_atom": 8}, "structure": {"cell": {"a": 3.85, "b": 15.092, "c": 5.593}, "sites": [["Bi", "4c", 0, 0.308, 0.25], ["Mo", "4c", 0, 0.0823, 0.25], ["O", "4a", 0, 0, 0], ["O", "4c", 0, 0.5872, 0.25], ["O", "8f", 0, 0.1872, 0.0162]], "relaxed_in": "r²SCAN", "before_relaxation": {"source": "a calculated one from the Alexandria database", "space_group": "Cmcm", "cell": {"a": 3.912, "b": 15.546, "c": 5.666}, "sites": [["Bi", "4c", 0, 0.3049, 0.25], ["Mo", "4c", 0, 0.0833, 0.25], ["O", "4a", 0, 0, 0], ["O", "4c", 0, 0.5906, 0.25], ["O", "8f", 0, 0.1868, 0.0135]]}}, "notes_on_the_results": {"notes": ["In r²SCAN+U the crystal comes out ferromagnetic instead.", "Through its 6 O, Bi shares edges with 6 Bi and 1 Mo, and corners with 4 Mo. Through its 6 O, Mo shares an edge with 1 Bi, and corners with 4 Bi and 4 Mo (Mo–O–Mo 176 to 180°).", "No lower state came from starting with parallel or opposed spins. The first, coarse run had moments, which died in the relaxation.", "Its electrons could fill whole bands, but these overlap the next by at least 1.93 eV."]}, "run_times": {"relaxation_and_ground_state": ["The learned potential PET-MAD, first guess at the structure, which DFT may not use (12 atoms): 12 s on 4 vCPUs (AMD EPYC).", "r²SCAN single point, 2 runs (12 atoms): 6 s (60 k-points, spin-polarised) and 21 s (560 k-points) on 4 vCPUs.", "r²SCAN relaxation, 3 runs (12 atoms): from 25 s to 51 s (both of those: 240 k-points, spin-polarised, 7 steps) on 4 vCPUs, summing to 1.8 min.", "r²SCAN single point, 7 runs (12 atoms, light settings): from 7 s (200 k-points) to 29 s (162 k-points, spin-polarised) on 4 vCPUs (AMD EPYC), summing to 1.9 min.", "r²SCAN single point, 4 runs (24 atoms, spin-polarised, light settings): from 10 s (96 k-points) to 12 s (100 k-points) on 16 vCPUs (AMD EPYC), summing to 44 s.", "r²SCAN single point with band energies (12 atoms, 288 k-points, bands at 235 k-points): 21 s on 4 vCPUs (AMD EPYC).", "r²SCAN single point with density of states (12 atoms, 144 k-points, 1,152-point k-mesh for the density of states): 17 s on 4 vCPUs (Intel Xeon 6975P-C).", "r²SCAN+SOC single point with density of states (12 atoms, 144 k-points, 1,152-point k-mesh for the density of states): 97 s on 16 vCPUs (Intel Xeon).", "Together these used 58 vCPU-minutes."]}}